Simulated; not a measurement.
{"formula": "K2UTe2Se", "space_group": "C2/m", "property": "electric field gradients and quadrupole couplings", "method": {"name": "r²SCAN+rVV10", "program": "dft", "known_error": "In our tests on 74 crystals, none a known magnet or with a U, 83 quadrupole couplings lay typically 10% from the measured ones, but small ones can be far off, and in four salts with nearly degenerate d orbitals Fe's Mössbauer splittings were mostly 1.6 to 3 times too large."}, "notes": ["The gradients are for atoms at rest. Vzz is the tensor's principal value of largest size. A coupling is the size of eQVzz/h, for the isotope's tabulated quadrupole moment Q (Stone, IAEA, INDC(NDS)-0833, 2021). A site's number counts its element's sites in the structure's order.", "Spin–orbit coupling is left out, which can move the gradients at and beside U and Te. In our tests it moved some heavy elements' by next to nothing, and Bi's in Bi₂Se₃ by over half.", "The gradients are those of the magnetic state, whose order, uneven filling of the orbitals or slight distortion can give a site a gradient or an asymmetry that the structure's symmetry forbids. Where it makes a site's atoms differ, the largest is given. An NQR line leaves out the hyperfine field of that order, which would split it.", "The remaining notes are on the crystal's structure and ground state.", "A partly filled 5f shell has several states in r²SCAN, and a calculation can end in one that is up to 0.1 eV per atom above the lowest, with another gap and another ranking of the magnetic orders. In our tests, r²SCAN's volumes for metals with moments on uranium ran from 4% too small to 7% too large.", "DFT can miss strong correlation in the 5f bands of uranium, so the real states at the Fermi level may be quite different.", "The ground state's two gaps alone don't show whether spin–orbit coupling has inverted the bands.", "r²SCAN+rVV10 can give a metal moments that are too large, or that the real one lacks, and can choose the wrong order."], "caution": "Some of these results are doubtful; see the notes after them.", "structure": {"cell": {"a": 7.893, "b": 13.492, "c": 8.248, "beta": 108.22}, "sites": [["K", "2a", 0, 0, 0], ["K", "2d", 0, 0.5, 0.5], ["K", "4g", 0, 0.3571, 0], ["U", "4h", 0, 0.1588, 0.5], ["Te", "8j", 0.2436, 0.185, 0.2755], ["Se", "4i", 0.1953, 0, 0.7019]], "relaxed_in": "r²SCAN+rVV10", "starting_structure": "a calculated one, made by putting other elements into a structure from the Materials Project or the Crystallography Open Database and relaxing it with the learned potential PET-OMat"}, "values": {"sites": {"K1": {"Vzz_1e21_V_per_m2": -1.3, "asymmetry": 0.68, "Vzz_axis": "along c", "isotope": "39K", "quadrupole_coupling_size_MHz": 1.9, "highest_NQR_line_MHz": 1.02}, "K2": {"Vzz_1e21_V_per_m2": 1.16, "asymmetry": 0.24, "Vzz_axis": "along c", "isotope": "39K", "quadrupole_coupling_size_MHz": 1.69, "highest_NQR_line_MHz": 0.852}, "K3": {"Vzz_1e21_V_per_m2": -1.15, "asymmetry": 0.46, "Vzz_axis": "at 44° to its shortest bond (to Te)", "isotope": "39K", "quadrupole_coupling_size_MHz": 1.67, "highest_NQR_line_MHz": 0.865}, "U": {"Vzz_1e21_V_per_m2": null}, "Te": {"Vzz_1e21_V_per_m2": -5.54, "asymmetry": 0.97}, "Se": {"Vzz_1e21_V_per_m2": 1.04, "asymmetry": 0.69}}}, "ground_state": {"method": "r²SCAN+rVV10", "program": "dft", "energy_above_hull_meV_per_atom": 1, "magnetic_order": "ferromagnetic", "kind_of_order_is_decided_in_this_method": false}, "notes_on_the_results": {"notes": ["In 10²¹ V/m², Vzz comes out as +6.63 (asymmetry 0.72) at U. That isn't given as a value, since the f shell may be partly filled, and this calculation can't be relied on for which of its orbitals are filled.", "At Te and Se, a coarser mesh of k-points may change the gradient by up to a quarter, or by 0.04 × 10²¹ V/m² where it is small.", "Where the asymmetry is near 1, Vzz's sign and axis say little.", "The remaining notes are on the crystal's structure and ground state.", "The ground state's moments on uranium are the spins alone, without the orbital moments that spin–orbit coupling brings. The real moments on uranium, and their order, may be quite different, and in many such metals they vanish.", "The magnetic order is undecided, since an order that lay near or below parallel spins in rougher runs has no final run on this structure.", "The gap depends on the magnetic order: on the k-points of the final runs in r²SCAN+rVV10, an order with opposed spins at +18.7 meV per U has a gap of about 0.4 eV, where the given order has none.", "The ground state's bands, in r²SCAN+rVV10, touch or overlap only slightly, and that functional can close a real gap."]}, "run_times": {"this_property": ["r²SCAN+rVV10 single point with electric field gradients, 2 runs (24 atoms, spin-polarised): 5.1 min (120 k-points) and 90 min (240 k-points) on 16 vCPUs."]}}